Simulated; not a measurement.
{"formula": "Sc2RhCuGa4", "space_group": "Amm2", "property": "phonon-limited electrical resistivity", "method": {"name": "Harmonic phonons and their coupling to the electrons by linear response in r²SCAN, without spin–orbit coupling, and then the Boltzmann equation, whose result our own script scales to the converged plasma energy", "program": "dft", "known_error": "In our tests it gave 0.35 to 1.6 times the measured resistivities of 37 compounds, and typically 0.85 times."}, "notes": ["The mesh of phonons stands for a supercell 12 Å wide. The electrons' smearing of 0.4 eV, with which the phonons were calculated, can hide a weak charge-density wave. For the sums over the Fermi surface, the phonons and their coupling were interpolated onto a much denser mesh.", "The resistivity that is given without an axis is the inverse of the conductivity's mean over directions, the mean free path is a mean too, and the plasma energy a root mean square.", "In our tests on 20 superconductors, λ in r²SCAN was typically 1.5 times the value inferred from experiment."], "caution": "Some of these results are doubtful; see the notes after them.", "values": {"resistivity_300K_microohm_cm": 29, "resistivity_by_axis_300K_microohm_cm": {"a": 41, "b": 19, "c": 36}, "resistivity_rise_300K_percent_per_K": 0.36, "resistivity_77K_microohm_cm": 4.7, "resistivity_of_8nm_wire_along_best_of_three_axes_300K_microohm_cm": 31, "current_weighted_mean_free_path_300K_nm": 6.3, "drude_lifetime_300K_fs": 11, "electronic_thermal_conductivity_by_wiedemann_franz_300K_W_per_m_K": 25, "plasma_energy_eV": 3.9, "plasma_energy_by_axis_eV": {"a": 3.1, "b": 4.8, "c": 3.5}, "root_mean_square_fermi_speed_1e6_m_per_s": 0.49, "states_of_both_spins_at_fermi_level_per_eV_per_atom": 0.38, "electron_phonon_coupling_lambda": 0.35, "transport_electron_phonon_coupling": 0.38, "phonon_energy_below_which_half_of_the_transport_coupling_lies_meV": 16, "phonon_energy_below_which_half_of_the_resistivity_at_77K_lies_meV": 13}, "structure": {"cell": {"a": 6.494, "b": 4.118, "c": 9.677}, "sites": [["Sc", "2a", 0, 0, 0], ["Sc", "2b", 0.5, 0, 0.1598], ["Rh", "2a", 0, 0, 0.2842], ["Cu", "2b", 0.5, 0, 0.8738], ["Ga", "4c", 0.2032, 0, 0.7106], ["Ga", "4c", 0.3043, 0, 0.4472]], "relaxed_in": "r²SCAN", "starting_structure": "a calculated one from the Open Quantum Materials Database"}, "ground_state": {"method": "r²SCAN", "program": "dft", "energy_above_hull_meV_per_atom": 1, "magnetic_order": "none"}, "notes_on_the_results": {"notes": ["In μΩ cm, the resistivity is 1207 times the transport coupling, λ_tr, over the square of the plasma energy in eV, times 0.96 for how fully 300 K excites the phonons, and times 0.98 for the rest: the current favours the states that scatter least, and the bands change within kT of the Fermi level. The rise with temperature and the value at 77 K are by Ziman's formula, which at 77 K lay 10 to 80% above the full Boltzmann equation in our tests.", "The wire is a square one along b, the best of three directions at right angles, whose walls scatter every electron diffusely. Wires in other directions may differ: in our two tests on cubic metals, they gave up to 7% more in NiAl, and about twice as much in ReO₃.", "The mean free path isn't scaled to the converged plasma energy, and its convergence with the mesh for the Fermi surface wasn't checked. With an eighth of the points on the mesh for the Fermi surface, the resistivity comes out within 1%, and the wire's differs by under 1%. The full mesh's density of states is within 3% of the converged one. The phonons' own mesh wasn't refined. At q = (0, 0.5, 0.5), q = (0.5, 0, 0) and q = (0.5, 0, 1) in the reciprocal axes of the cell that is given, where a distortion would double the primitive cell, the phonons are merely interpolated, so an instability there could be missed."]}, "run_times": {"this_property": ["r²SCAN single point, 2 runs (8 atoms): 9 s (72 k-points) and 45 s (750 k-points) on 4 vCPUs (Intel Xeon).", "r²SCAN relaxation (8 atoms, 288 k-points, 4 steps): 12 s on 16 vCPUs (Intel Xeon).", "r²SCAN DFPT electron–phonon coupling with its ground state, Boltzmann resistivity and Eliashberg equations (8 atoms, 324 k-points, 12-point q-mesh, 6,144-point fine k- and q-mesh): 62 min on 60 vCPUs (Intel Xeon).", "Together these used 62 vCPU-hours."]}}